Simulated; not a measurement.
{"material": "amorphous Ge₂₆Se₅₆Te₁₈", "nominal_atomic_percent": {"Ge": 26.0, "Se": 56.0, "Te": 18.0}, "how_its_cells_were_made": "A learned potential (a NEP) cooled 6 melts of about 100 atoms (starting temperature 1200 K) at 0.7 K/ps, under 0.3 GPa, and another, PET-MAD, annealed them. VASP, in r²SCAN+rVV10 without spin, then relaxed each glass's atoms and volume at 0 K. The melts were cooled under a load, which was chosen to bring six trial glasses near their measured densities. So fast a quench leaves more disorder than a real glass has, and the composition may really crystallise or unmix.", "cell": "Number 6 of 6. One cell's values scatter about the glass's.", "atoms_in_the_cell": {"Ge": 26, "Se": 56, "Te": 18}, "structure": {"method": "A learned potential's quench, last relaxed in r²SCAN+rVV10 by our DFT code.", "cubic_cell_side_angstrom": 14.832, "positions_angstrom": {"Ge": [[12.54, 9.84, 11.66], [3.93, 9.4, 0.82], [5.92, 0.55, 11.89], [0.78, 8.21, 2.45], [12.2, 3.03, 4.72], [8.79, 14.69, 9.76], [11.26, 11.42, 1.84], [0.16, 5.67, 14.35], [6.21, 13.58, 8.76], [14.14, 3.22, 11.93], [12.11, 12.91, 9.69], [9.04, 7.63, 5.91], [6.05, 2.61, 3.6], [9.5, 8.27, 12.36], [11.43, 14.37, 3.99], [3.78, 6.78, 14.04], [0.54, 9.42, 10.48], [3.07, 7.54, 5.12], [0.76, 14.68, 13.0], [2.84, 8.61, 8.68], [5.62, 8.58, 6.38], [8.67, 8.92, 0.78], [6.74, 1.8, 0.67], [9.74, 14.66, 1.44], [9.28, 4.21, 4.56], [13.48, 13.75, 0.24]], "Se": [[5.1, 6.37, 5.59], [1.94, 7.49, 10.56], [10.76, 9.13, 1.97], [14.56, 5.56, 12.02], [0.84, 14.64, 0.58], [11.09, 0.23, 9.93], [11.2, 8.56, 6.24], [6.77, 3.94, 1.76], [8.26, 9.94, 13.51], [5.63, 11.08, 1.07], [14.35, 13.39, 9.9], [7.8, 12.59, 10.3], [9.65, 12.53, 0.48], [8.29, 6.07, 7.61], [12.1, 0.41, 1.76], [7.84, 0.03, 7.58], [13.35, 13.99, 12.67], [9.02, 6.54, 0.39], [8.45, 6.25, 12.96], [9.51, 8.72, 10.03], [9.1, 14.79, 3.71], [14.37, 7.75, 0.47], [7.13, 9.8, 2.39], [12.62, 0.81, 5.56], [11.71, 8.25, 13.18], [2.06, 6.41, 3.3], [14.31, 4.08, 4.39], [10.96, 4.35, 6.28], [7.51, 2.9, 5.47], [11.06, 11.67, 11.49], [6.05, 13.26, 13.03], [6.09, 0.44, 2.54], [5.09, 12.02, 7.38], [5.18, 5.93, 12.32], [12.79, 2.43, 13.76], [13.22, 8.82, 9.61], [1.35, 1.9, 11.96], [1.95, 10.77, 9.11], [5.2, 8.6, 8.72], [11.5, 12.02, 7.58], [13.14, 3.0, 9.77], [2.27, 12.96, 12.37], [14.0, 9.09, 3.94], [5.09, 7.35, 1.12], [1.56, 7.55, 6.94], [13.43, 11.47, 0.88], [4.05, 9.71, 4.98], [8.91, 1.27, 14.64], [2.16, 10.15, 2.26], [10.68, 3.24, 2.89], [7.98, 1.54, 11.24], [7.74, 9.6, 6.15], [2.37, 4.97, 14.82], [11.68, 12.04, 4.13], [14.68, 10.34, 12.53], [2.97, 8.95, 13.52]], "Te": [[1.64, 14.17, 7.41], [5.09, 2.33, 13.57], [4.03, 13.96, 6.09], [0.26, 2.72, 2.37], [3.81, 3.02, 4.84], [12.73, 7.0, 4.9], [0.15, 12.82, 5.5], [8.46, 6.5, 3.68], [2.17, 1.18, 3.7], [3.58, 4.21, 11.32], [14.42, 4.75, 8.45], [4.42, 0.35, 9.8], [10.14, 6.37, 9.29], [13.77, 10.98, 7.1], [12.91, 4.47, 0.48], [3.97, 4.87, 8.65], [3.87, 13.37, 14.33], [1.88, 3.29, 7.87]]}}, "density": {"method": "The volume that VASP's r²SCAN+rVV10 gave after the learned potential's quench.", "known_error": "It was about 4% under the measured density in 32 chalcogenide glasses and films.", "g_per_cm3": 4.38}, "thermal_conductivity": {"method": "Calculated by the harmonic theory of Allen and Feldman, in r²SCAN+rVV10 without spin, by our plane-wave PAW DFT code. That relaxed the cell's atoms again at its volume, to 0.003 eV/Å, and found its force constants by perturbation theory, at 300 eV and Γ. They were interpolated to 4×4×4 wavevectors, with the long-ranged forces of the Born charges. A mode's diffusivity sums its couplings to the others by the heat flux, and we gave that sum's delta function a Gaussian's standard deviation of 0.36 meV, which is four spacings of the lower half of the modes. The modes have Bose–Einstein statistics, and the structure is frozen at every temperature. Anharmonicity, the long free paths of sound waves, any electrons' heat and a film's interfaces are left out.", "known_error": "It usually reads low, and it failed its check on changes. For about 35 chalcogenide glasses and films at room temperature, it gave a median of about 0.75 of the measured value, and 0.6 to 1.15 for eight in ten. Most bulk selenides read about 0.7, as did Ge₂Sb₂Te₅, the best-measured film, while one laboratory's films and two Te-rich glasses mostly read high. It followed the changes among bulk Ge–Ga–Se glasses, but among like tellurides it did worse than assuming none. Other temperatures are unchecked, and many such glasses soften or crystallise below 600 K.", "at_300_k_w_per_m_k": 0.122, "along_x_y_and_z_at_300_k_w_per_m_k": [0.144, 0.0993, 0.122], "by_temperature_w_per_m_k": {"100 K": 0.11, "150 K": 0.117, "200 K": 0.119, "250 K": 0.121, "300 K": 0.122, "400 K": 0.123, "500 K": 0.123, "600 K": 0.123}}, "dielectric_response": {"method": "Perturbation theory in r²SCAN+rVV10 by our DFT code, on one shifted k-point, with the ions' part from the harmonic modes at Γ. One soft mode can dominate that part in a cell.", "known_error": "These weren't checked against measurements, and defect levels in a quenched cell's gap can inflate them. In 99 chalcogenide cells the electronic constant was a median 6% above that of a method in VASP, and the static one 9%.", "electronic_dielectric_constant": 7.33, "static_dielectric_constant": 11.4, "mean_born_charges_e": {"Ge": 2.38, "Se": -1.15, "Te": 0.13}}, "run_times": ["r²SCAN+rVV10 relaxation, perturbation theory with a field and Allen–Feldman sums in our DFT code (100 atoms): 1,190 s on 16 vCPUs (AMD EPYC)."]}